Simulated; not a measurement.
{"formula": "Pd3Cu", "space_group": "Pm-3m", "property": "Bader charges", "method": {"name": "r²SCAN, with Bader's analysis of the density", "program": "our DFT code", "known_error": "In our tests on over 100 crystals, our DFT code's and VASP's mean charges of an element differed by 0.01 e in the median, and by about 0.3 e at most, in perchlorates, where our DFT code's match a calculation with all the electrons."}, "notes": ["A Bader charge is not an oxidation state: in a salt it's usually smaller, and in an alloy it also counts how the atoms share the space.", "Our own script averages the atoms' charges, and gives any maximum of the density on a bond between two like atoms of a non-metal or metalloid to those atoms.", "Electrons between the atoms, as in an electride, count as an atom's unless the density has a maximum there."], "caution": "The crystal's structure or ground state is in some doubt; see the notes after the results.", "structure": {"cell": {"a": 3.837}, "sites": [["Pd", "3c", 0, 0.5, 0.5], ["Cu", "1a", 0, 0, 0]], "relaxed_in": "r²SCAN", "starting_structure": "a calculated one from the Alexandria database"}, "values": {"mean_charges_e": {"Pd": -0.1, "Cu": 0.31}, "mean_basin_volumes_Å3": {"Pd": 15.1, "Cu": 11.1}}, "ground_state": {"method": "r²SCAN", "program": "our DFT code", "energy_above_hull_meV_per_atom": 0, "magnetic_order": "none"}, "notes_on_the_results": {"notes": ["The remaining notes are on the crystal's structure and ground state.", "Learned potentials relaxed some other structures of this formula and put them higher, and DFT didn't calculate them, so one may still be lower."]}, "run_times": {"this_property": ["Our DFT code, r²SCAN single point with Bader charges (4 atoms, 3,456 k-points): 11 s on 4 vCPUs (AMD EPYC)."]}}